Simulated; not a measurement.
{"property": "migration barrier of a dopant or an impurity", "host": "HfO2", "host_structure": "monoclinic", "guest": "F", "defect": "interstitial F", "charge": -1, "unpaired_electrons": 0, "choice_of_charge": "A rough first look in r²SCAN tried the charges +1 and −1. This one was taken as the lowest of those over part of the gap. It needn't be the stable one at a given Fermi level.", "definition": "The highest point of the lowest path that was found on which the guest can travel without end in at least one direction, counted from the defect's lowest form (a form is a relaxed local minimum), at a fixed charge and spin. As for diffusion in equilibrium, the path needn't pass through that form, though a guest that starts there has to get out of it first. The guest may take a host atom's site while that atom stays beside it (within 3.3 Å for the lowest form, unless the path has a lower one, and about 4.7 Å on the way, or 0.3 Å more in the larger cell). It leaves out the energy to form the defect, and any trapping at others.", "method": "Plane-wave PAW DFT in our DFT code, on the host's r²SCAN lattice, with the supercell fixed and all atoms free. Forms were relaxed from many starts and joined by climbing-image elastic bands, in r²SCAN at 420 eV, in 96 sites with one mean-value k-point. The search then went on from its low forms and hops in 240 sites with the Γ point. In all it took 154 relaxations and 108 bands in r²SCAN. r²SCAN's barrier is from single points on the deciding structures, at 520 eV with one mean-value k-point. HSE06's adds to each of those the change from r²SCAN to HSE06 in the 96-site cell, where both relaxed the forms and the bands. HSE06 had no search of its own. The barrier has no spin polarisation. Single points at 420 eV, with the searches' k-points, then tested the lowest form and the highest saddle against r²SCAN's triplet and, if that lay under 2.5 eV above, against a start with opposite spins. Warnings about magnetism can come from those. A charged cell has a uniform background, and no correction, which would nearly cancel in a barrier. There is no zero-point, thermal, spin–orbit or added dispersion term.", "known_errors": "Against measured barriers of interstitials, r²SCAN missed 13 in covalent semiconductors, mostly silicon, by 0.11 eV on average (at worst 0.75 too low); 5 of H, Li and He in TiO₂, SnO₂ and In₂O₃ by 0.42 eV on average (at worst 1.15 too low); and 10 loosely measured ones, most in nitrides, by 0.43 eV on average (at worst 1.15 too low). HSE06 did about as well. None was of a halogen or in HfO₂, ZrO₂ or Al₂O₃, and a measured barrier can include trapping or be along a harder direction. The search can miss a lower form or path. A second one, with other random starts and twice the effort, moved 3 of 97 barriers by over 0.1 eV. VASP, on the same structures, came within 0.02 eV of 18 r²SCAN barriers of closed-shell defects in hosts with a gap, on average, and 0.11 at worst.", "migration_barrier_eV": {"r2SCAN": 1.52, "HSE06": 1.48}, "r2SCAN_barrier_is_for_travel": "within the (1 0 0) plane", "directions": {"about": "These are r²SCAN's as relaxed, and those by extent count from form A. Directions and planes are in the conventional cell, and stand for their equivalents, which together may span more dimensions than one path does. All but the lowest had a lighter search, and so are upper bounds.", "r2SCAN_barriers_by_extent_of_travel_eV": {"within the (1 0 0) plane": 1.53, "in all three dimensions": 2.41}}, "path": {"about": "Structures and energies here are r²SCAN's as relaxed, before the final single points, and energies count from form A. A letter stands for all of a form's copies by symmetry, and a hop may be taken either way. Up to five of the lowest forms are listed, with those on the path. Other atoms than those named may lie well off their sites.", "forms": {"A": {"r2SCAN_energy_eV": 0.0, "is": "F between the sites. Nearest to the guest are 3 Hf at 2.14 to 2.47 Å and 6 O at 2.25 to 2.58 Å."}, "B": {"r2SCAN_energy_eV": 0.38, "is": "F between the sites, with a displaced O atom 2.3 Å from it. Nearest to the guest are 1 Hf at 2.15 Å, 5 O at 2.29 to 2.64 Å, 2 Hf at 2.36 to 2.38 Å and 1 Hf at 2.65 Å."}, "C": {"r2SCAN_energy_eV": 0.87, "is": "F on a site of O, with a displaced O atom 2.5 Å from it. Nearest to the guest are 3 Hf at 2.15 to 2.25 Å and 5 O at 2.46 to 2.61 Å."}, "D": {"r2SCAN_energy_eV": 1.24, "is": "F on a site of O, with a displaced O atom 2.6 Å from it. Nearest to the guest are 3 Hf at 2.13 to 2.27 Å and 3 O at 2.46 to 2.62 Å."}, "E": {"r2SCAN_energy_eV": 1.44, "is": "F on a site of O, with a displaced O atom 2.6 Å from it. Nearest to the guest are 4 Hf at 2.22 to 2.42 Å and 6 O at 2.58 to 2.71 Å."}}, "hops": [{"hop": 1, "between": ["A", "A"], "largest_moves": "F by 4.0 Å", "r2SCAN_energies_along_it_eV": [0.0, 0.15, 0.65, 1.31, 1.53, 1.47, 1.38, 1.22, 0.98, 0.28, 0.0], "is_the_highest": true}], "a_sequence_of_hops_that_repeats": [1], "at_the_highest_saddle": "Nearest to the guest are 3 Hf at 2.18 to 2.38 Å, 5 O at 2.21 to 2.43 Å and 1 O at 2.69 Å."}, "r2SCAN_as_relaxed_by_sites_in_the_supercell_eV": {"96": 1.47, "240": 1.53, "96, for the larger cell's form and saddle": 1.47}, "structures": {"about": "The cells are the host's r²SCAN ones. The atoms are those within 4.5 Å of the guest, in Å from it, as r²SCAN relaxed them. The saddle needn't lie beside the lowest form.", "space_group": "P2_1/c (14)", "conventional_cell_ang": [[5.114, 0.0, 0.0], [0.0, 5.182, 0.0], [-0.871, 0.0, 5.223]], "supercell_ang": [[-3.373, 10.363, -10.446], [3.373, 10.363, 10.446], [14.471, 0.0, 5.223]], "lowest_form": ["F 0.00 0.00 0.00", "Hf 1.00 0.02 -1.89", "O -0.83 1.10 1.78", "Hf 0.54 2.12 0.63", "O 0.00 1.81 -1.47", "O 1.78 -1.51 -0.55", "O -1.21 -2.06 0.47", "Hf -2.17 -0.36 1.12", "O 2.24 1.09 -0.31", "O -0.70 -1.07 -2.23", "O 1.23 -1.51 2.08", "Hf 2.82 -0.41 1.09", "O 1.72 1.11 2.29", "O -2.88 1.09 -0.31", "Hf 0.61 -2.99 0.67", "Hf 0.17 0.09 3.33", "O -1.50 -1.06 2.99", "O -1.10 3.32 0.31", "Hf -1.86 -2.58 -1.50", "Hf -1.83 2.66 -1.56", "O -3.42 -1.43 -0.55", "O -0.11 -3.63 -1.24", "O 0.32 0.62 -3.87", "O -2.49 1.15 -2.93", "O 2.62 1.14 -2.91", "O 2.12 -1.53 -3.14", "O 1.70 3.77 -0.53", "O -3.42 1.15 2.32", "O 1.25 3.62 2.06", "Hf -1.42 -0.42 -4.13", "Hf 3.24 2.61 -1.50", "Hf 3.29 -2.58 -1.51", "O 4.03 -1.92 0.41", "Hf -4.05 0.03 -1.94"], "highest_saddle": ["F 0.00 0.00 0.00", "Hf -0.47 0.79 1.98", "O 1.43 -1.61 0.51", "Hf 2.24 0.17 -0.18", "O -1.48 1.76 0.28", "Hf -0.04 -2.26 -0.74", "O 1.13 1.83 1.03", "O -1.81 -1.27 -0.98", "O 1.14 -0.83 -1.98", "O -2.10 -0.42 1.63", "O 1.57 1.71 -1.61", "Hf -0.02 2.82 -0.63", "Hf -2.89 0.31 -0.20", "O 0.27 -0.80 3.22", "O -0.78 2.10 -2.47", "Hf 0.46 0.68 -3.26", "O 2.94 -0.31 1.80", "Hf 1.87 -2.06 2.40", "O -1.27 -0.41 -3.56", "O 3.53 -1.16 -1.04", "O -1.65 2.14 2.80", "O -1.10 -3.83 0.07", "O -0.74 -2.97 -2.60", "O 0.70 1.74 3.62", "O 1.56 -3.48 -1.61", "O 3.96 1.32 0.08", "O 1.28 -3.78 1.26", "Hf -2.49 -1.89 -2.86", "O -3.55 1.74 -1.62", "O -1.59 -3.01 2.67", "Hf 2.70 -1.91 -2.86", "O 0.66 4.33 0.76", "Hf 1.81 3.29 2.40", "Hf -3.30 -1.90 2.37", "O -1.64 4.05 -1.03"]}, "warnings_in_any_run_including_those_set_aside": {"cutoff_below_recommended": "The cutoff of 420 eV is below the recommended 500 eV.", "changed_orbitals": "An atom's p, d or f electrons moved to other orbitals or atoms between two SCF runs.", "neb_end_point": "The last end point is at least 0.067 eV higher than another geometry on the same side of the energy maximum, so the barrier from this end point is underestimated.", "lost_moment": "An atom or the cell lost its initial magnetic moment."}, "run_times": ["a first look at one charge, with several r²SCAN relaxations side by side, in our DFT code (97 atoms): 455 s on 16 vCPUs (AMD EPYC).", "a stretch of the search, which is many r²SCAN relaxations and elastic bands, in our DFT code, 5 runs (97 to 241 atoms): 3,549 to 6,639 s each on 16 vCPUs (AMD EPYC).", "r²SCAN single point, in our DFT code, 2 runs (97 atoms): 31 to 42 s each on 16 vCPUs (AMD EPYC).", "r²SCAN single point, at the higher cutoff and on the finer mesh, in our DFT code, 2 runs (241 atoms): 113 to 136 s each on 16 vCPUs (AMD EPYC).", "relaxations in r²SCAN and then in HSE06, in our DFT code (97 atoms): 133 s on 16 vCPUs (AMD EPYC).", "elastic bands in r²SCAN and then in HSE06, with their ends' relaxations, in our DFT code (97 atoms): 1,047 s on 16 vCPUs (AMD EPYC).", "HSE06 single point, in our DFT code (97 atoms): 118 s on 16 vCPUs (AMD EPYC).", "r²SCAN single points that test a closed shell against spin-polarised states, in our DFT code, 3 runs (97 to 241 atoms): 86 to 309 s each on 16 vCPUs (AMD EPYC)."]}